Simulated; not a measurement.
{"formula": "Sr2GaAlSe5", "space_group": "Cmc2_1", "property": "Bader charges", "method": {"name": "r²SCAN+rVV10, with Bader's analysis of the density", "program": "our DFT code", "known_error": "In our tests on over 100 crystals, our DFT code's and VASP's mean charges of an element differed by 0.01 e in the median, and by about 0.3 e at most, in perchlorates, where our DFT code's match a calculation with all the electrons."}, "notes": ["Sites are numbered by element in the order of the structure's list, and are given only where an element's atoms differ by 0.05 e or more.", "A Bader charge is not an oxidation state: in a salt it's usually smaller, and in an alloy it also counts how the atoms share the space.", "Our own script averages the atoms' charges, and gives any maximum of the density on a bond between two like atoms of a non-metal or metalloid to those atoms.", "The remaining notes are on the crystal's structure and ground state.", "The gap in r²SCAN+rVV10 is typically 20 to 30% too narrow, by our tests."], "values": {"mean_charges_e": {"Sr": 1.51, "Ga": 1.07, "Al": 2.17, "Se": -1.25}, "charges_of_unlike_sites_e": {"Se1": -0.91, "Se2": -1.47, "Se3": -1.27, "Se4": -1.47, "Se5": -1.14}, "mean_basin_volumes_Å3": {"Sr": 19.0, "Ga": 13.8, "Al": 6.7, "Se": 33.4}}, "structure": {"cell": {"a": 3.889, "b": 18.713, "c": 12.404}, "sites": [["Sr", "4a", 0, 0.1156, 0], ["Sr", "4a", 0, 0.1231, 0.3794], ["Ga", "4a", 0, 0.4371, 0.2329], ["Al", "4a", 0, 0.2265, 0.6575], ["Se", "4a", 0, 0.0429, 0.6222], ["Se", "4a", 0, 0.2835, 0.0216], ["Se", "4a", 0, 0.3114, 0.2926], ["Se", "4a", 0, 0.3525, 0.687], ["Se", "4a", 0, 0.4956, 0.4007]], "relaxed_in": "r²SCAN+rVV10", "starting_structure": "a calculated one from the Alexandria database"}, "ground_state": {"method": "r²SCAN+rVV10", "program": "our DFT code", "energy_above_hull_meV_per_atom": 67, "magnetic_order": "none"}, "run_times": {"this_property": ["Our DFT code, r²SCAN+rVV10 single point with Bader charges (18 atoms, 80 k-points): 26 s on 16 vCPUs (AMD EPYC)."]}}